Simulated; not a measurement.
{"formula": "ZrBe", "space_group": "Cmcm", "property": "magnetic moments under pressure", "method": {"name": "r²SCAN, from cells of slightly less and more volume with the shape and atoms relaxed, at 0 K", "program": "dft", "known_error": "In our tests of r²SCAN on three strongly magnetic metals, the net moment's fall with pressure was within 12% of the measured one in two of them, but three times too small in YFe₂, and in 29 crystals whose d ln m/d ln V was 1 or more, another meta-GGA found no magnetic order in half, and typically differed by a factor of two in the rest."}, "notes": ["The remaining notes are on the crystal's structure and ground state.", "r²SCAN can give a metal moments that are too large, or that the real one lacks, and can choose the wrong order."], "caution": "The crystal's structure or ground state is in some doubt; see the notes after the results.", "structure": {"cell": {"a": 3.348, "b": 10.267, "c": 3.778}, "sites": [["Zr", "4c", 0, 0.1495, 0.25], ["Be", "4c", 0, 0.441, 0.25]], "relaxed_in": "r²SCAN", "starting_structure": "a calculated one from the Open Quantum Materials Database"}, "values": {"log_moment_slope_with_log_volume": 0.25, "hydrostatic_bulk_modulus_GPa": 108}, "ground_state": {"method": "r²SCAN", "program": "dft", "energy_above_hull_meV_per_atom": 64, "magnetic_order": "antiferromagnetic", "kind_of_order_is_decided_in_this_method": false}, "notes_on_the_results": {"notes": ["With 2% less and more volume (steps of 0.02 in ln V), and the shape and atoms relaxed, in the same magnetic order, the pressure changes by +2.23 and −2.09 GPa, which is a bulk modulus of 108 GPa. Each 1% of volume changes a by 0.41%, b by 0.33% and c by 0.26%.", "The integral of the spin density's size, which is 0.25 μB per atom, changes by −0.52% when squeezed and by +0.48% when stretched, so d ln m/d ln V is 0.25.", "The remaining notes are on the crystal's structure and ground state.", "Another structure of this formula, one built by analogy with a form of ZrZn, in space group Pm-3m, lies 32 meV per atom below the crystal.", "The magnetic order is undecided, since the lowest states are too close to rank with confidence."]}, "run_times": {"this_property": ["r²SCAN relaxation in a fixed cell, 8 runs (8 atoms, 660 k-points, spin-polarised): from 14 s (4 steps) to 31 s (3 steps) on 16 vCPUs (AMD EPYC), summing to 2.4 min."]}}